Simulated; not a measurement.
{"formula": "ZnMnCrS4", "space_group": "Imma", "property": "surface energy and work function", "of": {"face": "(0 0 1)", "terminations": ["2 S, with 2 Mn at 0.13 Å beneath it as cut", "Zn, with Cr2S4 at 1.30 Å beneath it as cut"]}, "method": {"name": "r²SCAN on a slab", "program": "dft", "known_error": "In our r²SCAN tests on four faces of Fe and Ni, work functions were 0.25 to 1.0 eV too low, and Fe's mean surface energy matched measurement; other magnets' are untested."}, "notes": ["The slab was started in the crystal's magnetic order, and no other was tried at the face.", "The surface stress is rough: in our test on one face of a metal, it went from 0.8 to 1.9 N/m with the mesh and the thickness.", "The moments are sizes, for each element's outermost atoms, however deep those lie. Each is within a sphere whose radius is about 0.4 of its atom's shortest bond, so a change in that bond at the face changes the value by that alone.", "The cut breaks 4.0 Cr–S (2.41 Å), 4.0 Mn–S (2.48 Å) and 4.0 Zn–S (2.33 Å) bonds per nm², for the two new faces together.", "The slab's two sides differ, so its energy and stress are their means, and any pair of numbers is in the order of the terminations.", "The slab is bare and stoichiometric. A learned potential (PET-OMat) chose its cut and starting positions, from which r²SCAN relaxed it, with its middle held. A reconstruction may have been missed, and no other thickness was tried.", "The remaining notes are on the crystal's structure and ground state.", "Without a U, r²SCAN can turn an insulating sulfide or selenide with moments into a metal, as r²SCAN did GaV₄S₈ in our tests, though most such metals had no gap in HSE06 either.", "r²SCAN can give a metal moments that are too large, or that the real one lacks, and can choose the wrong order."], "caution": "Some of these results are doubtful; see the notes after them.", "values": {"mean_surface_energy_J_per_m2": 0.63, "work_function_eV": [5.79, 5.51], "mean_tensile_surface_stress_averaged_over_directions_N_per_m": 0.6, "outer_atoms_move_out_from_slab_middle_A": [{"S": 0.0}, {"Zn": -1.73}], "moment_within_spheres_of_topmost_atoms_μB": [{"Mn": 3.59, "Cr": 2.72}, {"Mn": 3.98, "Cr": 2.69}], "their_moment_within_spheres_in_the_crystal_μB": [{"Mn": 3.81, "Cr": 2.75}, {"Mn": 3.81, "Cr": 2.75}]}, "structure": {"cell": {"a": 7.066, "b": 7.106, "c": 10.128}, "sites": [["Zn", "4e", 0, 0.25, 0.6284], ["Mn", "4c", 0.25, 0.25, 0.25], ["Cr", "4a", 0, 0, 0], ["S", "8h", 0, 0.016, 0.2375], ["S", "8i", 0.2312, 0.25, 0.0054]], "relaxed_in": "r²SCAN", "starting_structure": "a calculated one from the Alexandria database", "slab": {"atoms": 42, "thickness_A": 15.2, "surface_cell": {"a": 7.07, "b": 7.11, "gamma": 90.0}}}, "ground_state": {"method": "r²SCAN", "program": "dft", "energy_above_hull_meV_per_atom": 26, "magnetic_order": "ferromagnetic"}, "notes_on_the_results": {"notes": ["Relaxing moves Zn atoms by up to 1.7 Å, so the values are of a face that has rearranged, and may no longer end as it was cut.", "Another cut of this face gives 0.63 J/m², as the mean of its two sides."]}, "run_times": {"this_property": ["The learned potential PET-OMat, first guess at the structure, which DFT may not use (14 atoms): 12 s on 4 vCPUs (AMD EPYC).", "The learned potential PET-OMat, screening and relaxations of candidate slabs, 4 runs (at most 96 atoms): from 95 s (1 face) to 7.8 min (12 faces) on 16 vCPUs, summing to 17 min.", "r²SCAN relaxation in a fixed cell, 6 runs (spin-polarised, cell with vacuum): from 1.9 min (28 atoms, 36 k-points, 6 steps) to 7.8 min (56 atoms, 18 k-points, 6 steps) on 16 vCPUs, summing to 23 min.", "r²SCAN single point, 11 runs (spin-polarised): from 56 s (14 atoms, 768 k-points) to 5.2 min (28 atoms, 480 k-points) on 16 vCPUs, summing to 30 min.", "Together these used 19 vCPU-hours.", "These runs were for 6 cuts of its faces together."]}}